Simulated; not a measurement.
{"formula": "GaAlF6", "space_group": "R-3", "property": "spin–orbit splittings at the band edges", "method": {"name": "r²SCAN with spin–orbit coupling", "program": "dft", "known_error": "In our tests on 11 semiconductors with no atom heavier than tellurium, r²SCAN's split-off energies were typically 5% under the measured ones (in Carrier and Wei, arXiv:cond-mat/0403409), while its gaps are usually too narrow, and its spin splittings have had only one test against measurement (Sakano et al., arXiv:1205.3005)."}, "notes": ["The bands, and so the gap, were made self-consistent with spin–orbit coupling, with no atom moved.", "The crystal has an inversion, which with time reversal keeps every level twofold, so no band's spins are split.", "The remaining notes are on the crystal's structure and ground state.", "The gap of a halide in r²SCAN is typically 25 to 35% too narrow, by our tests."], "values": {"r²SCAN_gap_without_the_coupling_eV": 7.41, "r²SCAN_gap_with_the_coupling_eV": 7.4, "valence_top_at": "Γ", "conduction_bottom_at": "Γ", "valence_spin_splitting_meV": 0, "valence_spin_splitting_coefficient_α_eV_Å": 0, "conduction_spin_splitting_meV": 0, "conduction_spin_splitting_coefficient_α_eV_Å": 0}, "structure": {"cell": {"a": 4.903, "c": 12.792}, "sites": [["Ga", "3a", 0, 0, 0], ["Al", "3b", 0, 0, 0.5], ["F", "18f", 0.0082, 0.3986, 0.2481]], "relaxed_in": "r²SCAN", "starting_structure": "a calculated one from the Alexandria database"}, "ground_state": {"method": "r²SCAN", "program": "dft", "energy_above_hull_meV_per_atom": 4, "magnetic_order": "none"}, "notes_on_the_results": {"notes": ["Without the coupling, neither edge is a threefold level that lies clear of the other bands, so no split-off energy is given."]}, "run_times": {"this_property": ["r²SCAN+SOC single point with band energies (8 atoms, 100 k-points, with a search for the band edges over many further k-points): 6 s on 16 vCPUs (AMD EPYC)."]}}